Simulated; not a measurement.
{"formula": "ThGeS4", "space_group": "I4_1/amd", "property": "relaxed structure and formation energy", "method": {"name": "r²SCAN+rVV10", "program": "our DFT code"}, "notes": ["A learned potential took the relaxation's first steps, and DFT finished it. No distortion of lower symmetry was looked for, except any that an order of spins or orbitals brings, so the crystal may be unstable against one.", "The values with spin–orbit coupling rest on a further run, with no atom moved. All the others leave it out. In our tests on ThN and ThTe, the coupling raised the formation energy by 0.01 eV per atom in our DFT code, but by 0.06 and 0.03 in VASP.", "The hull is built from a list of measured and predicted phases of these elements, in the same method. Most of those were relaxed by a learned potential and then loosely by DFT, which in a few left the potential's cell as it was.", "In our tests the cohesive energies of Th to Cm missed by up to 1 eV per atom.", "The formation energy is relative to fcc Th, diamond Ge and orthorhombic S₈.", "Our list of phases has no other structure of this formula, so none was compared.", "Thorium has no stable isotope, so this crystal is radioactive.", "The gap in r²SCAN+rVV10 is typically 20 to 30% too narrow, by our tests."], "values": {"formation_energy_eV_per_atom": -1.285, "energy_above_hull_meV_per_atom": 80, "cohesive_energy_eV_per_atom": 5.07, "band_gap_eV": 1.26, "gap_is_direct": false, "least_direct_gap_eV": 1.45, "density_g_per_cm3": 4.68, "volume_Å3_per_atom": 25.62, "magnetic_order": "none", "formation_energy_with_spin_orbit_eV_per_atom": -1.284, "band_gap_with_spin_orbit_eV": 1.27, "least_direct_gap_with_spin_orbit_eV": 1.46, "dimensions_of_bonding": 3, "is_polar": false, "nearest_neighbours_Å": {"Ge–S": 2.2, "Th–S": 2.87}, "neighbours": {"Th": "8 S at 2.87 Å", "Ge": "4 S at 2.20 Å [GeS₄ tetrahedron, angles 95 to 117°]", "S": "1 Ge at 2.20 Å and 2 Th at 2.87 Å"}, "shortest_distances_of_other_pairs_Å": {"Th–Ge": 3.85}, "lowest_mixture_of_other_formulas": [{"formula": "GeS2", "space_group": "I-42d", "share_of_atoms": 0.5, "formation_energy_eV_per_atom": -0.399, "structure_is_from": "the Materials Project"}, {"formula": "ThS2", "space_group": "Pnma", "share_of_atoms": 0.5, "formation_energy_eV_per_atom": -2.329, "structure_is_from": "the Materials Project"}], "energy_above_that_mixture_meV_per_atom": 80}, "structure": {"origin_choice": 2, "cell": {"a": 8.934, "c": 7.704}, "sites": [["Th", "4a", 0, 0.75, 0.125], ["Ge", "4b", 0, 0.25, 0.375], ["S", "16h", 0, 0.0676, 0.1823]], "relaxed_in": "r²SCAN+rVV10", "before_relaxation": {"source": "a calculated one from the Alexandria database", "space_group": "I4_1/amd", "origin_choice": 2, "cell": {"a": 9.034, "c": 7.732}, "sites": [["Th", "4a", 0, 0.75, 0.125], ["Ge", "4b", 0, 0.25, 0.375], ["S", "16h", 0, 0.0682, 0.1787]]}}, "notes_on_the_results": {"notes": ["Through its 8 S, Th shares edges with 4 Th and 2 Ge, and corners with 4 Ge. Through its 4 S, Ge shares edges with 2 Th, and corners with 4 Th.", "No moments survive from a start with parallel spins.", "The band gap is indirect, from a point near k = (0, 0, 0.33) to Γ. At their nearest, the two edges' k-points lie 0.27 Å⁻¹ apart. The least direct gap lies at Γ. Here k is in the reciprocal axes of the conventional cell."], "on_the_method": {"known_error": "On compounds with a large volume per atom in our tests, it missed measured formation enthalpies by 0.06 eV per atom and volumes by 1.7% on average. Its competing phases and elements may have used any of our builds. Put on one zero, their energies agreed within 0.13 meV per atom in nine of ten, but about one magnetic run in fifty ended in another state."}}, "run_times": {"relaxation_and_ground_state": ["The learned potential PET-MAD, first guess at the structure, which DFT may not use (12 atoms): 19 s on 4 vCPUs (AMD EPYC).", "Our DFT code, r²SCAN+rVV10 single point, 3 runs (12 atoms): from 9 s (3×3×3 k-mesh) to 16 s (3×3×3 k-mesh, spin-polarised) on 4 vCPUs (Intel Xeon), summing to 37 s.", "Our DFT code, r²SCAN+rVV10 relaxation (12 atoms, 3×3×3 k-mesh, 6 steps): 19 s on 4 vCPUs (Intel Xeon).", "Our DFT code, r²SCAN+rVV10 single point with band energies, 2 runs (12 atoms, 3×3×3 k-mesh): 11 s (bands at 8 k-points) and 19 s (bands at 37 k-points) on 4 vCPUs (Intel Xeon).", "Our DFT code, r²SCAN+rVV10+SOC single point with band energies (12 atoms, 3×3×3 k-mesh, bands at 11 k-points): 8 s on 16 vCPUs (Intel Xeon).", "Together these used 9.1 vCPU-minutes."]}}